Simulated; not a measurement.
{"subject": "Diffusion of one Pt adatom on Ta(110) under 3% of biaxial compression", "series": ["Adatoms on Ta(110) under 3% of biaxial compression, in which the adatom changes", "Pt adatoms on Ta(110), under strain, in which the biaxial strain changes"], "substrate": "The cell has Ta₆₄ and one adatom, in 11.07 × 11.07 Å at 109°, and is 22.5 Å high. It was cut from the bcc crystal (a = 3.294 Å in r²SCAN+rVV10), with close-packed rows along x, and its lowest 32 atoms are held. The clean slab was relaxed in each semilocal method, also from one random shake, which found nothing lower by over 0.02 eV. No other reconstruction was tried, whatever the real face does.", "method": {"r²SCAN+rVV10": "Plane-wave PAW in the DFT code, with a cutoff of 570 eV (the middle of a smooth one), 3 × 3 k-points centred on Γ, Gaussian smearing of 0.15 eV extrapolated to zero, and a dipole correction. Sites and saddles were run without spin, unless a test of each found a lower magnetic state. Each site and saddle is converged to 0.03 eV/Å on DFT's own forces, and each saddle's DFT curvature along its path is negative or nearly zero, unless a doubt says otherwise. Forces had an SCF tolerance of 1e-6 eV an atom, which is looser than the default. Each energy had the default, and the program's search for lower electronic states.", "PBEsol": "Converged in the same way at its own lattice constant (-0.4%), with a cutoff of 420 eV. Its points began at r²SCAN+rVV10's, and it had no search of its own for other sites or paths.", "RPBE": "Converged in the same way at its own lattice constant (+1.4%), with a cutoff of 420 eV. Its points began at r²SCAN+rVV10's, and it had no search of its own for other sites or paths.", "search": "The learned potential PET-MAD-S v1.6.0 and then PET-OMAD-S v1.0.0, corrected to this case's 10 r²SCAN+rVV10 points, proposed the structures. From 6 unlike places it found 1 site and traced 2 paths between sites, and 2 exchanges with one surface atom, of which DFT followed the lowest if it came within about 0.6 eV of the hops. Every energy here is DFT's, but which sites a saddle joins, and the stability of each point in other directions, rest on that corrected potential. An exchange that DFT didn't follow can still end far below the adatom's lowest site.", "left_out": "The energies have no zero-point or thermal part, and no spin–orbit coupling. The cell is neutral, and the surface has no defects but those named."}, "known_errors": ["No measurement on a strained, capped, alloyed or partly covered metal was compared. Against 87 measured barriers on flat faces, mostly of metals, r²SCAN+rVV10's median error is 26% (0.08 eV), more often too high than too low, which misses our mark of 20%. Between cases that share an adatom or a substrate and differ by over 0.1 eV, it has the right order in 169 of 186 pairs, with a mean error of 47% of the mean difference. The measurements have errors too, and those of different laboratories sometimes differ severalfold. On the 67 that all three have, the median errors are 25% in r²SCAN+rVV10, 26% in PBEsol and 19% in RPBE.", "Against 26 measured adsorption energies of metal atoms, nearly all on metals, r²SCAN+rVV10's median error is 26% (0.53 eV; always guessing the measured median gives 15%), and it binds too strongly in 21. That misses our mark of 10%.", "A harder search from other starts, begun on another potential, was made for 24 random cases of this sort. It changed none of 31 barriers by over 0.03 eV, and 2 more had a value in only one of the searches. Rearranged structures are only met by chance, and it met one over 0.1 eV below the usual search's lowest in 1 of those cases. In one its lowest site was 1.6 eV (20%) higher.", "In 15 random cases on flat metals, two more layers with a finer k-mesh and more vacuum changed barriers by a mean of 0.01 eV (2% of their mean size) and at most 0.03 eV, and adsorption energies by a mean of 0.04 eV (1% or less of their mean size) and at most 0.14 eV. In 1 case the larger cell gave no barrier. In one more the two cells' lowest sites were unlike structures, 2.8 eV apart.", "In 11 random cases on flat metals, a wider cell changed barriers by a mean of 0.01 eV (3% of their mean size) and at most 0.07 eV, and adsorption energies by a mean of 0.04 eV (1% of their mean size) and at most 0.11 eV. In one more the two cells' lowest sites were unlike structures, 1.1 eV apart."], "meanings": "An adsorption energy is from the clean slab and the free atom, and is negative where the atom binds. A barrier for hopping is the highest saddle on the lowest route that was found from the adatom's lowest site to a copy of it, less that site's energy. A structure counts as rearranged, and not as a site, if an atom of the slab has left its place, or if the adatom lies over 2 Å below where it would touch the slab from above (by covalent radii).", "energies_eV": {"barrier for hopping, in the easiest direction": {"r²SCAN+rVV10": 0.654, "PBEsol": 0.651, "RPBE": 0.605}, "adsorption energy": {"r²SCAN+rVV10": -7.587, "PBEsol": -7.652, "RPBE": -6.539}}, "agreement_between_methods": ["The barrier for hopping spans 0.049 eV among these 3 methods, or 8% of their mean size.", "The adsorption energy spans 1.113 eV among these 3 methods, or 15% of their mean size.", "They agree on the sign of each energy that more than one of them gives."], "rates_per_second": {"about": "At 25, 100, 250 and 400 °C, for crossing one copy of that saddle from the site that its barrier counts from, by transition-state theory with no tunnelling or recrossing. Every method takes r²SCAN+rVV10's prefactors, which treat the adatom alone, on a held slab, as a quantum harmonic oscillator. The prefactors haven't been checked against measurements, and an error of 0.1 eV in a barrier changes a rate 49-fold at 25 °C and 5.6-fold at 400 °C.", "hopping, in the easiest direction": {"prefactor": "1.2e12, 1.2e12, 1.2e12, 1.2e12 (from vibrations of 1.2, 2.9 and 4.6 THz at the site, and 2.8 and 4.7 THz across the saddle)", "r²SCAN+rVV10": "1.0e1, 1.7e3, 5.9e5, 1.5e7", "PBEsol": "1.2e1, 1.9e3, 6.3e5, 1.6e7", "RPBE": "7.0e1, 8.0e3, 1.8e6, 3.5e7", "fastest_over_slowest": "6.7, 4.6, 3, 2.3"}}, "routes_in_r²SCAN+rVV10": {"barrier for hopping, in the easiest direction": "Routes of this height span the whole plane. On the corrected potential one of them has 1 move, of 2.8 Å, and advances by (-2.8, 0.0) Å."}, "sites_and_saddles_in_r²SCAN+rVV10": {"lowest site": {"place": "a long bridge (the lattice's own site)", "nearest_neighbours_A": "2 Ta at 2.53, 2 Ta at 2.86", "height_over_the_clean_slab's_outermost_atom_A": 1.89, "most_displaced_atom_of_the_slab": "Ta, by 0.10 Å", "adatom's_Bader_charge_e": -1.03, "adatom's_Hirshfeld_moment_muB": 0.0, "change_in_the_work_function_eV": -0.22, "atoms_around_the_adatom_A": "Pt 0.00 0.00 0.00; Ta -0.98 -1.39 -1.88; Ta 0.98 1.39 -1.88; Ta -1.81 1.28 -1.81; Ta 1.81 -1.28 -1.81; Ta 0.00 0.00 -4.22"}, "saddle of the hop": {"energy_over_the_lowest_site_eV": 0.654, "place": "a short bridge", "nearest_neighbours_A": "2 Ta at 2.48", "height_over_the_clean_slab's_outermost_atom_A": 1.92, "most_displaced_atom_of_the_slab": "Ta, by 0.13 Å", "adatom's_Bader_charge_e": -1.0, "adatom's_Hirshfeld_moment_muB": 0.0, "change_in_the_work_function_eV": -0.21, "adatom's_rough_share_of_the_motion_along_the_path": 0.95, "atoms_around_the_adatom_A": "Pt 0.00 0.00 0.00; Ta 0.50 -1.42 -1.96; Ta -0.50 1.42 -1.96; Ta 2.25 1.27 -1.81; Ta -2.26 -1.27 -1.81; Ta 3.27 -1.34 -1.90; Ta -3.27 1.34 -1.90"}}, "clean_surface": {"work_function_eV": {"r²SCAN+rVV10": 5.13, "PBEsol": 4.97, "RPBE": 4.76}, "top_layer's_d_band_centre_from_the_Fermi_level_eV": {"r²SCAN+rVV10": {"Ta": 1.27}}}, "free_atom": {"moment_muB": {"r²SCAN+rVV10": 2.0, "PBEsol": 2.0, "RPBE": 2.0}, "has_fractional_occupations_in": ["PBEsol"]}, "run_times": ["r²SCAN+rVV10 relaxation of a bulk metal in the DFT code (1 atoms): 12 s on 8 vCPUs (AMD EPYC).", "r²SCAN+rVV10 relaxation of a clean slab (64 atoms): 727 s on 16 vCPUs (AMD EPYC).", "search for sites and paths on the learned potential PET-MAD-S v1.6.0 (65 atoms): 167 s on 8 vCPUs (Intel Xeon).", "r²SCAN+rVV10 single points that steer the search in the DFT code, 3 runs (65 atoms): 16 to 26 s each on one H100.", "search for sites and paths on the learned potential PET-OMAD-S v1.0.0, corrected to the DFT points so far, 2 runs (65 atoms): 117 to 126 s each on 8 vCPUs (AMD EPYC).", "r²SCAN+rVV10 points that settle a minimum, and its search for lower states, in the DFT code (65 atoms): 72 s on one H100.", "r²SCAN+rVV10 points that settle a saddle, and its search for lower states, in the DFT code (65 atoms): 83 s on one H100.", "r²SCAN+rVV10 single point of a clean slab, with the search for lower states, in the DFT code (64 atoms): 995 s on 16 vCPUs (AMD EPYC).", "r²SCAN+rVV10 states of a free atom in the DFT code (1 atoms): 323 s on 8 vCPUs (AMD EPYC).", "r²SCAN+rVV10 single points for the adatom's vibrations in the DFT code, 2 runs (65 atoms): 36 to 39 s each on one H100.", "PBEsol relaxation of a bulk metal in the DFT code (1 atoms): 8 s on 8 vCPUs (AMD EPYC).", "PBEsol relaxation of a clean slab, 2 runs (64 atoms): 57 to 420 s each on 16 vCPUs (AMD EPYC, AMD EPYC 9755).", "PBEsol single point of a clean slab, with the search for lower states, in the DFT code (64 atoms): 898 s on 16 vCPUs (AMD EPYC 9755).", "PBEsol states of a free atom in the DFT code (1 atoms): 16 s on 8 vCPUs (AMD EPYC).", "PBEsol points that settle a minimum, and its search for lower states, in the DFT code (65 atoms): 30 s on one H100.", "PBEsol points that settle a saddle, and its search for lower states, in the DFT code (65 atoms): 38 s on one H100.", "RPBE relaxation of a bulk metal in the DFT code (1 atoms): 9 s on 8 vCPUs (AMD EPYC).", "RPBE relaxation of a clean slab, 2 runs (64 atoms): 37 to 647 s each on 16 vCPUs (AMD EPYC, Intel Xeon).", "RPBE single point of a clean slab, with the search for lower states, in the DFT code (64 atoms): 1,625 s on 16 vCPUs (Intel Xeon).", "RPBE states of a free atom in the DFT code (1 atoms): 24 s on 8 vCPUs (AMD EPYC).", "RPBE points that settle a minimum, and its search for lower states, in the DFT code (65 atoms): 31 s on one H100.", "RPBE points that settle a saddle, and its search for lower states, in the DFT code (65 atoms): 40 s on one H100."]}